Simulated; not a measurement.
{"film": "amorphous In–Ga oxide (In:Ga = 1:2)", "defect": "one added H", "series": "Added H atoms in amorphous In–Ga oxide (In:Ga = 1:2), from site to site", "method": "Plane-wave PAW DFT in our DFT code, at the one k-point (¼, ¼, ¼) and at the film's own fixed lattice. r²SCAN found the structures, with the middle of a smooth cutoff at 330 eV in the searches and then at 540 eV. HSE06, DD-PBE0 and HISS are single points at those structures, at 510 eV. DD-PBE0 has 1/ε∞ = 0.284 of exact exchange, by the film's calculated ε∞, and HISS is a double range-separated hybrid. An even number of electrons was relaxed without spin, and then tested for a lower magnetic state in r²SCAN, but in the hybrids only at saddles with a narrow gap. \"HSE06, relaxed\" is no single point, but has each structure converged again in HSE06. At each charge DFT relaxed starting structures about the site, and for a full shell that stayed there a learned potential proposed more. The lowest form at the site was taken, which needn't be the lowest in the cell. Where hops were searched, it then settled, step by step, into any lower minimum that it reaches with its electrons kept, either over less than 0.2 eV or, if that minimum is no hop away, by a way no higher than its lowest hop. Values are for the settled form unless they say otherwise. H was searched throughout one sphere, of radius 3.5 Å about an O, so its forms lie at different places. At +1 it's a hydroxyl. At −1 it was searched as H⁻ on metal, and separately as a hydroxyl beside two electrons that metals trap within 4.2 Å of the H, and a level takes the lower of those in each method unless it says otherwise. That second search mostly began by drawing two metals together as the O between them made way. It had no learned potential, hops or settling, so how fast its form arises is unknown, and charge 0 wasn't started from it. A hop moves an O or H by over 1.5 Å to another site, or changes what an H is bonded to. It keeps any trapped electrons at every minimum and saddle on its way, and in r²SCAN has a barrier back of at least 0.15 eV. Its barrier is r²SCAN's highest saddle over the start, with no zero-point energy or correction for images. Where it has several, those within 0.1 eV of that one were tested too, and some lower ones, as where its prefactor is large. Its rate adds the waiting time over any of them that lengthens the wait by a quarter or more in some method. An untested one may still be the slowest. A rate is along that one way, and counts no time in any minimum but the start. A hop's end may fall further. A single hop may be undone, so these aren't the activation energies of diffusion. Climbing-image nudged elastic bands (NEBs) ran towards the likeliest neighbouring minima. A saddle was sought at each hump, and any that converged was relaxed down both sides, until saddles, or NEBs with no hump, joined the two ends, or a few rounds had run. The lowest hops found are given, with each sort of end in turn. Rates are from harmonic transition-state theory with quantum modes and no thermal expansion, times Skodje and Truhlar's tunnelling factor for a parabolic barrier. A prefactor is one saddle's rate divided by exp(−barrier/kT), so it includes the zero-point energy, which the barrier leaves out. Every method's rate has r²SCAN's prefactor, in which any other mode within 15 cm⁻¹ of zero counts as 15. The modes are the whole cell's, at the lower cutoff. Structures and charges are r²SCAN's. In, Ga and Zn count as bonded to O within 2.65, 2.35 and 2.5 Å, and to H within 2.45, 2.2 and 2.25. A bond to O is broken or made if it passes that by 0.15 Å on both sides. Coordinates are in Å from the O, the vacant site, the H or the middle of two H.", "film's_making": "The film is modelled by 8 cubic, periodic and stoichiometric cells of 180 atoms, with no surface and no hydrogen of their own. A learned potential cooled each from a melt, at 10 K/ps from 1,900 to 700 K, at no pressure. r²SCAN relaxed the cells to zero pressure, though a cube keeps a shear stress of about 1 GPa, and aged them: it put a vacancy (neutral, and +2) or a proton at each O, or a hydride beside each metal atom, relaxed, undid that and relaxed again, and kept any form that was over 0.04 eV lower with no O–O or metal–metal bond. A wider search can still find lower ones. A sputtered or ALD film isn't made so, and its structure may differ.", "known_errors": "At 34 sites r²SCAN's search was repeated with twice the effort and another seed. Of their 50 lowest barriers, 37 stayed within 0.05 eV. The rest moved by a median of 24%, and three several-fold, mostly as the defect began in another form. At the full cutoff and with opposite finite differences, 12 hops' r²SCAN prefactors moved by 0.08 of a decade (root mean square; 20%), but the harmonic approximation itself wasn't tested. Converged again in cells eight times as large, in r²SCAN at the lower cutoff, 61 barriers moved by 0.10 eV (root mean square; 12% of their mean), and most where the defect rearranges the film widely. Nine more had saddles whose filled level lay over r²SCAN's conduction edge or within 0.3 eV of it, and at least four of those ionised. Even with their electrons kept at the defect, the nine fell by 25% on average (17% in HSE06 at those structures), and two by over 75%. At the same structures, 31 r²SCAN barriers differed in VASP by 0.05 eV (root mean square; 6%). Against the RPA at the same structures, 36 barriers of defects with H were on average 12% lower in r²SCAN, and 7 to 8% in HSE06 and DD-PBE0, while HISS's scattered by 12%. For 24 of bare vacancies, the root mean square difference was 5% in HSE06 and DD-PBE0, 10% in r²SCAN and 14% in HISS. ", "lab_check": "We found no measurement of single hops in a film, or of H⁻'s, so only H⁺'s long-range diffusion was tested. For H⁺ in crystalline In₂O₃, HSE06's diffusivity at 450 °C was 6 times the measured one, within our bar of 30 times, but its activation energy was 44% (0.21 eV) too high, which misses our bar of 25%. In amorphous InGaZnO₄, HSE06's diffusivity (a geometric mean of eight cells) was off from four measured ones by a factor of 12 (from the logarithms' root mean square), within the bar of 30, being about 12 times too low at 100 °C and 19 times too high at 400. Its activation energy was 54% (0.44 eV) over the slope through those four, which misses the bar of 25%, and the other methods' were 46 to 68% over. The search was widened after the first comparison, in which HSE06 had a factor of 14 and 61%. The four are from one study, by way of a later paper's figure, of films rich in H whose ratio we took to be 1:1:1, and don't lie on one line: deuterium's slope up to 200 °C is 0.89 eV, and H's from 300 °C is 1.29. In crystalline ZnO, where we set no bar as measured slopes disagree, HSE06's diffusivity at 300 °C was about 85 times two measured ones, which traps may lower. Models of films' anneals and transistors' drift that were built on like calculations have missed their tests against measurements.", "cell": {"atoms": "In24 Ga48 O108", "side_Å": 13.04, "film's_density_g/cm³": 5.82}, "site": "cell 5, site 87, an O that was chosen at random, apart from its cell's others", "charges": [{"charge": "+1", "start": {"hydrogen_is": "a hydroxyl", "hydrogen": [{"nearest_O_Å": 1.002, "next_O_Å": 1.64, "between_those_O_Å": 2.55, "nearest_O's_metals": "Ga at 1.90 Å (4 O), Ga at 1.95 Å (5 O)", "Bader_charge_e": 0.63}]}, "search": "31 relaxations at neighbouring places, 45 NEBs and 57 saddles", "hops": [{"hop": "the proton moves to another O", "saddles_on_the_way": 2, "at_the_highest": "H turns on its O", "H_moves_Å": [2.86], "film's_change": {"furthest_move": "O by 0.44 Å"}, "saddle": {"its_unstable_mode_moves_most": "H", "hydrogen": [{"nearest_O_Å": 0.957, "next_O_Å": 2.03, "between_those_O_Å": 2.7, "nearest_O's_metals": "Ga at 1.87 Å (4 O), Ga at 1.94 Å (5 O)", "Bader_charge_e": 0.58}], "atoms_within_3.5_Å_of_the_moving_H_xyz": "H 0.00 0.00 0.00; O -0.33 -0.75 0.50; O -1.09 1.63 -0.52; Ga 0.73 1.78 -0.98; O 1.04 0.38 -2.09; Ga -1.52 -1.81 -0.46; Ga 0.80 -2.17 1.20; O 2.13 1.57 0.26; O 0.22 1.28 2.48; Ga 1.95 0.92 1.99; In -1.66 1.88 1.58; O 1.98 -0.94 2.04; O -0.99 -2.13 -2.19; O -0.72 -3.11 0.59", "imaginary_wavenumber_cm⁻¹": 464}, "end": {"hydrogen_is": "a hydroxyl", "hydrogen": [{"nearest_O_Å": 1.004, "next_O_Å": 1.66, "between_those_O_Å": 2.59, "nearest_O's_metals": "Ga at 1.99 Å (4 O), In at 2.23 Å (6 O), In at 2.42 Å (5 O)", "Bader_charge_e": 0.61}]}, "end_over_the_start_eV": {"r²SCAN": 0.28, "HSE06": 0.37, "DD-PBE0": 0.4, "HISS": 0.51, "HSE06, relaxed": 0.36}, "barrier_eV": {"r²SCAN": 0.48, "HSE06": 0.5, "DD-PBE0": 0.5, "HISS": 0.49, "HSE06, relaxed": 0.5}, "barrier's_range_across_methods": {"eV": 0.02, "percent_of_their_mean": 4}, "zero-point_change_eV": -0.02, "rates": {"100 °C": {"prefactor_THz": 24.0, "log10_of_the_rate_per_second": {"r²SCAN": 6.8, "HSE06": 6.6, "DD-PBE0": 6.6, "HISS": 6.7, "HSE06, relaxed": 6.6}, "range_in_decades": 0.3, "H's_rate_over_D's": 1.4}, "250 °C": {"prefactor_THz": 25.0, "log10_of_the_rate_per_second": {"r²SCAN": 8.7, "HSE06": 8.6, "DD-PBE0": 8.6, "HISS": 8.6, "HSE06, relaxed": 8.5}, "range_in_decades": 0.2, "H's_rate_over_D's": 1.3}, "400 °C": {"prefactor_THz": 26.0, "log10_of_the_rate_per_second": {"r²SCAN": 9.8, "HSE06": 9.7, "DD-PBE0": 9.7, "HISS": 9.7, "HSE06, relaxed": 9.7}, "range_in_decades": 0.1, "H's_rate_over_D's": 1.2}}, "notes": ["In HISS there is little or no barrier back, so the end wouldn't last."]}, {"hop": "the proton moves to another O", "saddles_on_the_way": 4, "at_the_highest": "a rearrangement on the way", "H_moves_Å": [2.99], "film's_change": {"furthest_move": "O by 1.13 Å", "move_over_0.5_Å": "2 O and 1 In", "bonds_broken": "1 In–O and 2 Ga–O", "bonds_made": "1 Ga–O"}, "saddle": {"its_unstable_mode_moves_most": "O", "hydrogen": [{"nearest_O_Å": 0.969, "next_O_Å": 2.16, "between_those_O_Å": 2.57, "nearest_O's_metals": "Ga at 1.98 Å (5 O), In at 2.31 Å (6 O)", "Bader_charge_e": 0.54}], "moving_O's_metals": "Ga at 1.80 Å (4 O), Ga at 1.91 Å (5 O)", "atoms_within_3.5_Å_of_the_moving_O_xyz": "O 0.00 0.00 0.00; Ga 1.70 -0.34 -0.46; Ga -0.95 0.36 1.62; Ga -1.87 1.18 -1.10; Ga -1.23 -2.18 0.02; H 1.47 2.03 -0.16; O -1.47 -1.45 1.65; O -0.67 0.70 -2.47; O -2.47 0.84 0.61; O 0.20 1.55 2.41; O 2.40 -1.57 0.78; O -2.09 -1.53 -1.47; O 2.09 -0.90 -2.17; O 3.19 0.73 -0.01; O -1.14 2.93 -1.03; O 0.25 -3.30 -0.33; Ga -1.21 -0.97 -3.05; O 1.86 2.90 -0.27", "imaginary_wavenumber_cm⁻¹": 102}, "end": {"hydrogen_is": "a hydroxyl", "hydrogen": [{"nearest_O_Å": 0.989, "next_O_Å": 1.79, "between_those_O_Å": 2.77, "nearest_O's_metals": "Ga at 1.96 Å (5 O), In at 2.23 Å (6 O)", "Bader_charge_e": 0.58}]}, "end_over_the_start_eV": {"r²SCAN": 0.27, "HSE06": 0.29, "DD-PBE0": 0.28, "HISS": 0.29, "HSE06, relaxed": 0.26}, "barrier_eV": {"r²SCAN": 0.53, "HSE06": 0.56, "DD-PBE0": 0.56, "HISS": 0.59, "HSE06, relaxed": 0.54}, "barrier's_range_across_methods": {"eV": 0.06, "percent_of_their_mean": 11}, "zero-point_change_eV": -0.02, "other_saddles_that_slow_it": [{"over_r²SCAN's_highest_eV": {"r²SCAN": -0.05, "HSE06": -0.05, "DD-PBE0": -0.06, "HISS": -0.1}, "imaginary_wavenumber_cm⁻¹": 464, "zero-point_change_eV": -0.02, "prefactor_THz": {"100 °C": 24.0, "250 °C": 25.0, "400 °C": 26.0}}, {"over_r²SCAN's_highest_eV": {"r²SCAN": -0.05, "HSE06": -0.01, "DD-PBE0": 0.02, "HISS": 0.08}, "imaginary_wavenumber_cm⁻¹": 326, "zero-point_change_eV": -0.13, "prefactor_THz": {"100 °C": 750.0, "250 °C": 310.0, "400 °C": 190.0}}, {"over_r²SCAN's_highest_eV": {"r²SCAN": -0.05, "HSE06": -0.08, "DD-PBE0": -0.08, "HISS": -0.08}, "imaginary_wavenumber_cm⁻¹": 42, "zero-point_change_eV": -0.01, "prefactor_THz": {"100 °C": 16.0, "250 °C": 16.0, "400 °C": 16.0}}], "rates": {"100 °C": {"prefactor_THz": 96.0, "log10_of_the_rate_per_second": {"r²SCAN": 6.3, "HSE06": 6.1, "DD-PBE0": 6.0, "HISS": 5.5, "HSE06, relaxed": 6.4}, "range_in_decades": 0.9, "H's_rate_over_D's": 1.1}, "250 °C": {"prefactor_THz": 110.0, "log10_of_the_rate_per_second": {"r²SCAN": 8.2, "HSE06": 8.1, "DD-PBE0": 8.0, "HISS": 7.7, "HSE06, relaxed": 8.3}, "range_in_decades": 0.6, "H's_rate_over_D's": 1.1}, "400 °C": {"prefactor_THz": 130.0, "log10_of_the_rate_per_second": {"r²SCAN": 9.3, "HSE06": 9.2, "DD-PBE0": 9.1, "HISS": 8.8, "HSE06, relaxed": 9.3}, "range_in_decades": 0.5, "H's_rate_over_D's": 1.1}}, "notes": ["Its rates, and H's over D's (in r²SCAN), count the other saddles given too, while the barrier and the prefactor beside them are those of r²SCAN's highest alone. A height over it is from single points at both saddles, as the search left them, with spin tested only at a narrow gap. Relaxed HSE06 takes HSE06's."]}, {"hop": "the proton moves to another O", "saddles_on_the_way": 2, "H_moves_Å": [1.96], "film's_change": {"furthest_move": "O by 0.55 Å", "move_over_0.5_Å": "1 O and 1 Ga", "bonds_broken": "1 Ga–O", "bonds_made": "3 Ga–O"}, "saddle": {"its_unstable_mode_moves_most": "H", "hydrogen": [{"nearest_O_Å": 1.167, "next_O_Å": 1.27, "between_those_O_Å": 2.36, "nearest_O's_metals": "Ga at 1.91 Å (5 O), Ga at 2.06 Å (5 O), Ga at 2.09 Å (5 O)", "Bader_charge_e": 0.61}], "atoms_within_3.5_Å_of_the_moving_H_xyz": "H 0.00 0.00 0.00; O 1.16 -0.06 0.08; O -1.05 0.38 -0.60; Ga 0.68 0.38 -1.87; Ga -1.74 1.39 0.80; O -0.17 1.52 1.88; Ga 1.56 -1.90 0.37; Ga 1.60 1.61 1.25; O 0.26 -2.34 -1.14; O -2.22 -0.43 1.64; O 0.67 2.18 -1.84; O -0.55 -0.41 -3.00; In -2.32 -0.71 -1.93; O 0.03 -2.83 1.44; Ga -1.26 -1.83 2.39; O 2.13 -0.57 -2.66; O -1.37 3.20 0.11", "imaginary_wavenumber_cm⁻¹": 717}, "end": {"hydrogen_is": "a hydroxyl", "hydrogen": [{"nearest_O_Å": 0.976, "next_O_Å": 2.0, "between_those_O_Å": 2.62, "nearest_O's_metals": "Ga at 1.94 Å (5 O), Ga at 2.07 Å (5 O), Ga at 2.28 Å (5 O)", "Bader_charge_e": 0.6}]}, "end_over_the_start_eV": {"r²SCAN": 0.42, "HSE06": 0.49, "DD-PBE0": 0.51, "HISS": 0.62, "HSE06, relaxed": 0.48}, "barrier_eV": {"r²SCAN": 0.58, "HSE06": 0.66, "DD-PBE0": 0.7, "HISS": 0.83, "HSE06, relaxed": 0.65}, "barrier's_range_across_methods": {"eV": 0.25, "percent_of_their_mean": 37}, "zero-point_change_eV": -0.14, "rates": {"100 °C": {"prefactor_THz": 540.0, "log10_of_the_rate_per_second": {"r²SCAN": 6.9, "HSE06": 5.8, "DD-PBE0": 5.3, "HISS": 3.5, "HSE06, relaxed": 5.9}, "range_in_decades": 3.4, "H's_rate_over_D's": 2.4}, "250 °C": {"prefactor_THz": 220.0, "log10_of_the_rate_per_second": {"r²SCAN": 8.8, "HSE06": 8.0, "DD-PBE0": 7.6, "HISS": 6.3, "HSE06, relaxed": 8.0}, "range_in_decades": 2.4, "H's_rate_over_D's": 2.0}, "400 °C": {"prefactor_THz": 130.0, "log10_of_the_rate_per_second": {"r²SCAN": 9.8, "HSE06": 9.2, "DD-PBE0": 8.9, "HISS": 7.9, "HSE06, relaxed": 9.2}, "range_in_decades": 1.9, "H's_rate_over_D's": 1.8}}}], "notes": ["It also shifts to and from a neighbouring place, over less than 0.2 eV and with too low a barrier back to count as a hop."]}, {"charge": "−1", "start": {"hydrogen_is": "H on metal", "hydrogen": [{"nearest_O_Å": 2.363, "its_metals": "Ga at 1.78 Å (4 O), In at 1.95 Å (4 O)", "Bader_charge_e": -0.49}]}, "search": "22 relaxations at neighbouring places, 17 NEBs and 25 saddles", "ionising": "It can give electrons to the conduction band, as it becomes a hydroxyl. In r²SCAN the lowest such way found has its top 1.17 eV over the start. That is only an upper bound, and has no rate, since the band lies well over its true edge at this k-point.", "hops": [{"hop": "H moves among the metals", "saddles_on_the_way": 1, "H_moves_Å": [3.27], "film's_change": {"furthest_move": "O by 0.61 Å", "move_over_0.5_Å": "1 O", "bonds_made": "1 In–O"}, "saddle": {"its_unstable_mode_moves_most": "H", "hydrogen": [{"nearest_O_Å": 2.125, "its_metals": "Ga at 1.57 Å (4 O)", "Bader_charge_e": -0.4}], "atoms_within_3.5_Å_of_the_moving_H_xyz": "H 0.00 0.00 0.00; Ga -0.39 1.52 -0.09; O -0.09 -1.94 -0.86; O -0.55 1.29 1.88; Ga -1.37 -1.91 0.49; O 0.50 1.54 -1.85; O -2.19 1.78 -0.73; Ga 1.75 -2.25 -0.64; O -2.44 -0.96 1.67; In -0.94 -1.44 -2.71; In 1.35 1.18 2.67; O -2.79 -1.35 -1.08; O 0.17 3.31 0.15; Ga -2.12 0.66 2.48; O 2.15 -2.38 1.19; O 3.16 -1.06 -0.91", "imaginary_wavenumber_cm⁻¹": 219}, "end": {"hydrogen_is": "H on metal", "hydrogen": [{"nearest_O_Å": 2.264, "its_metals": "Ga at 1.64 Å (4 O), Ga at 2.07 Å (5 O)", "Bader_charge_e": -0.48}]}, "end_over_the_start_eV": {"r²SCAN": 0.64, "HSE06": 0.69, "DD-PBE0": 0.72, "HISS": 0.79}, "barrier_eV": {"r²SCAN": 0.83, "HSE06": 0.82, "DD-PBE0": 0.81, "HISS": 0.76, "HSE06, relaxed": 0.81}, "barrier's_range_across_methods": {"eV": 0.07, "percent_of_their_mean": 8}, "zero-point_change_eV": 0.0, "rates": {"100 °C": {"prefactor_THz": 5.1, "log10_of_the_rate_per_second": {"r²SCAN": 1.5, "HSE06": 1.7, "DD-PBE0": 1.8, "HISS": 2.4, "HSE06, relaxed": 1.8}, "range_in_decades": 0.9, "H's_rate_over_D's": 1.2}, "250 °C": {"prefactor_THz": 5.5, "log10_of_the_rate_per_second": {"r²SCAN": 4.7, "HSE06": 4.9, "DD-PBE0": 4.9, "HISS": 5.4, "HSE06, relaxed": 5.0}, "range_in_decades": 0.7, "H's_rate_over_D's": 1.2}, "400 °C": {"prefactor_THz": 5.7, "log10_of_the_rate_per_second": {"r²SCAN": 6.5, "HSE06": 6.7, "DD-PBE0": 6.7, "HISS": 7.0, "HSE06, relaxed": 6.7}, "range_in_decades": 0.5, "H's_rate_over_D's": 1.2}}, "notes": ["At the end, relaxing in HSE06 led to another structure, with a move of 0.6 Å, so that has no value.", "In HISS there is little or no barrier back, so the end wouldn't last."]}, {"hop": "from H on metal to a hydroxyl", "saddles_on_the_way": 1, "H_moves_Å": [2.1], "film's_change": {"furthest_move": "O by 0.91 Å", "move_over_0.5_Å": "1 O", "bonds_broken": "1 Ga–O"}, "saddle": {"its_unstable_mode_moves_most": "H", "hydrogen": [{"nearest_O_Å": 1.408, "next_O_Å": 2.75, "between_those_O_Å": 3.6, "nearest_O's_metals": "Ga at 1.79 Å (4 O), In at 2.02 Å (5 O)", "its_metals": "Ga at 1.59 Å (3 O)", "Bader_charge_e": -0.02}], "atoms_within_3.5_Å_of_the_moving_H_xyz": "H 0.00 0.00 0.00; O -0.10 -0.25 1.38; Ga -0.08 1.01 -1.23; Ga -1.85 -0.05 1.63; In 1.75 0.43 1.85; O 0.23 -2.21 -1.62; Ga -1.07 -2.52 -0.32; O -2.29 -1.62 0.72; O 0.36 2.77 -0.75; O -1.90 1.29 -1.90; O 0.83 0.89 -2.84; O 1.43 2.54 1.83", "imaginary_wavenumber_cm⁻¹": 644}, "end": {"hydrogen_is": "a hydroxyl", "hydrogen": [{"nearest_O_Å": 1.021, "next_O_Å": 2.73, "between_those_O_Å": 2.67, "nearest_O's_metals": "Ga at 1.84 Å (4 O), In at 2.08 Å (5 O)", "Bader_charge_e": 0.42}], "trapped_electrons": {"of_the_highest_filled_level": "Ga with 3 O has 25% (and gains 0.87 e)"}}, "end_over_the_start_eV": {"r²SCAN": 1.51, "HSE06": 1.56, "DD-PBE0": 1.6, "HISS": 1.73, "HSE06, relaxed": 1.53}, "barrier_eV": {"r²SCAN": 1.75, "HSE06": 1.79, "DD-PBE0": 1.81, "HISS": 1.85, "HSE06, relaxed": 1.79}, "barrier's_range_across_methods": {"eV": 0.11, "percent_of_their_mean": 6}, "zero-point_change_eV": -0.05, "rates": {"100 °C": {"prefactor_THz": 290.0, "log10_of_the_rate_per_second": {"HSE06": -9.8, "DD-PBE0": -10.0, "HISS": -10.6, "HSE06, relaxed": -9.7}, "range_in_decades": 0.8, "H's_rate_over_D's": 2.0}, "250 °C": {"prefactor_THz": 210.0, "log10_of_the_rate_per_second": {"HSE06": -3.0, "DD-PBE0": -3.2, "HISS": -3.5, "HSE06, relaxed": -2.9}, "range_in_decades": 0.6, "H's_rate_over_D's": 1.6}, "400 °C": {"prefactor_THz": 180.0, "log10_of_the_rate_per_second": {"HSE06": 0.8, "DD-PBE0": 0.7, "HISS": 0.4, "HSE06, relaxed": 0.8}, "range_in_decades": 0.5, "H's_rate_over_D's": 1.5}}, "notes": ["At the saddle, in r²SCAN, the highest filled level lies over the conduction edge or within 0.3 eV of it, so in a larger cell the band may take its electrons.", "At the end, in r²SCAN, the highest filled level lies over the conduction edge or within 0.3 eV of it, so in a larger cell the band may take its electrons."]}]}], "note_on_the_runs": "A run of rough relaxations has up to four, with the time of all and the steps of the longest.", "run_times": ["rough r²SCAN relaxations of a search, in our DFT code, 15 runs (181 atoms): 405 to 1,900 s each on 4 vCPUs (AMD EPYC, Intel Xeon).", "rough r²SCAN bands, with their saddles and descents, in our DFT code, 31 runs (181 atoms): 318 to 4,527 s each on 8 vCPUs (AMD EPYC, Intel Xeon).", "rough r²SCAN bands, with their saddles and descents, in our DFT code, 31 runs (181 atoms): 229 to 4,021 s each on 4 vCPUs (AMD EPYC, Intel Xeon).", "r²SCAN saddle search and single point, in our DFT code, 6 runs (181 atoms): 282 to 1,487 s each on 8 vCPUs (AMD EPYC, Intel Xeon).", "single points in HSE06, DD-PBE0, HISS, with the search for lower states, in our DFT code, 10 runs (181 atoms): 41 to 104 s each on one H100.", "HSE06 saddle search and single point, in our DFT code, 5 runs (181 atoms): 34 to 50 s each on one H100.", "r²SCAN relaxation and single point, in our DFT code, 5 runs (181 atoms): 463 to 641 s each on 8 vCPUs (Intel Xeon).", "HSE06 relaxation and single point, in our DFT code, 5 runs (181 atoms): 28 to 34 s each on one H100.", "the whole cell's rough r²SCAN force constants, by finite differences, in our DFT code, 9 runs (181 atoms): 200 to 268 s each on one H100.", "single points in r²SCAN, HSE06, DD-PBE0, HISS, with the search for lower states, in our DFT code, 4 runs (181 atoms): 50 to 59 s each on one H100."]}